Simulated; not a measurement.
{"formula": "Ca(NH2)2", "space_group": "P2_1/c", "property": "band gap under pressure", "method": {"name": "r²SCAN, from cells of slightly less and more volume with the shape and atoms relaxed, at 0 K", "program": "dft", "known_error": "In our tests of r²SCAN on nine mostly stiff crystals without moments, the gap's dE/d ln V was on average 1.0 eV from the measured one and its dE/dP 7 meV per GPa, though a soft crystal's error per GPa can be many times that."}, "notes": ["The remaining notes are on the crystal's structure and ground state.", "The gap in r²SCAN is typically 20 to 30% too narrow, by our tests."], "structure": {"cell": {"a": 6.344, "b": 7.196, "c": 6.263, "beta": 110.01}, "sites": [["Ca", "4e", 0.2501, 0.122, 0.0024], ["N", "4e", 0.0045, 0.643, 0.2778], ["N", "4e", 0.4729, 0.1144, 0.7512], ["H", "4e", 0.0396, 0.5922, 0.1415], ["H", "4e", 0.1266, 0.7407, 0.3429], ["H", "4e", 0.3909, 0.6838, 0.7603], ["H", "4e", 0.4279, 0.0275, 0.6139]], "relaxed_in": "r²SCAN", "starting_structure": "a calculated one from the Materials Project"}, "values": {"gap_slope_with_pressure_meV_per_GPa": 54.3, "gap_slope_with_log_volume_eV": -1.99, "least_direct_gap_slope_with_log_volume_eV": -2.44, "hydrostatic_bulk_modulus_GPa": 36.7}, "ground_state": {"method": "r²SCAN", "program": "dft", "energy_above_hull_meV_per_atom": 0, "band_gap_eV": 3.21, "magnetic_order": "none"}, "notes_on_the_results": {"notes": ["With 2% less and more volume (steps of 0.02 in ln V), and the shape and atoms relaxed, the pressure changes by +0.77 and −0.70 GPa, which is a bulk modulus of 36.7 GPa. Each 1% of volume changes a by 0.33%, b by 0.33% and c by 0.39%, and the angles too.", "The r²SCAN gap changes by +40 meV when squeezed and by −40 meV when stretched, so dE/d ln V is −1.99 eV and dE/dP is 54.3 meV per GPa.", "The least direct gap changes by +48 meV when squeezed and by −50 meV when stretched, so its dE/d ln V is −2.44 eV and its dE/dP is 66.5 meV per GPa."]}, "run_times": {"this_property": ["r²SCAN relaxation in a fixed cell, 9 runs (28 atoms, 144 k-points): from 9 s (1 step) to 24 s (5 steps) on 16 vCPUs (AMD EPYC), summing to 2.3 min.", "r²SCAN single point with band energies, 3 runs (28 atoms, 40 k-points): from 8 s to 10 s (both of those: bands at 62 k-points) on 16 vCPUs (AMD EPYC), summing to 27 s.", "Together these used 45 vCPU-minutes."]}}